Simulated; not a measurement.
{"formula": "AgMnP2O7", "space_group": "P2_1/c", "property": "refractive index and optical absorption", "method": {"name": "r²SCAN+U by independent particles, moved to HSE06's gap, without excitons, local fields, phonons or spin–orbit coupling", "program": "dft", "known_error": "We have no test on magnets, and in our tests on 54 other crystals with direct gaps over 1.2 eV, it missed the refractive index measured below the gap by 3% on average."}, "notes": ["The onsets share the error of HSE06's gap. In our tests on 44 magnetic insulators of 3d metals, HSE06 missed the measured gap, mostly an edge of absorption, by 0.7 eV on average, and was usually too wide.", "The remaining notes are on the crystal's structure and ground state.", "In our tests on oxides, the gap in r²SCAN with a U missed measured ones by 0.5 eV on average, and was about as often too wide as too narrow.", "r²SCAN+U can choose the wrong magnetic order, or give one to a crystal that really has none."], "caution": "Some of these results are doubtful; see the notes after them.", "structure": {"cell": {"a": 7.321, "b": 8.099, "c": 9.642, "beta": 113.3}, "sites": [["Ag", "4e", 0.2103, 0.025, 0.1903], ["Mn", "4e", 0.2374, 0.0069, 0.7485], ["P", "4e", 0.1719, 0.7055, 0.9605], ["P", "4e", 0.4226, 0.2392, 0.0379], ["O", "4e", 0.0419, 0.5775, 0.8505], ["O", "4e", 0.1276, 0.6163, 0.4108], ["O", "4e", 0.1844, 0.6865, 0.122], ["O", "4e", 0.2942, 0.199, 0.8731], ["O", "4e", 0.3183, 0.143, 0.6002], ["O", "4e", 0.3867, 0.6629, 0.9609], ["O", "4e", 0.4947, 0.0823, 0.1345]], "relaxed_in": "r²SCAN+U (U = 1.7 eV on Mn)", "starting_structure": "a guess, made by putting other elements into another crystal's structure, and relaxing or resizing it with learned potentials"}, "values": {"refractive_index_at_long_wavelengths": 1.85, "electronic_permittivity": 3.42, "refractive_index_at_589_nm": 1.93, "refractive_index_at_589_nm_by_polarisation": {"along a": 1.87, "perpendicular to the ab plane": 1.96, "along b": 1.98}, "birefringence_at_long_wavelengths": 0.087, "birefringence_at_589_nm": 0.116, "abbe_number": 8.9, "onset_of_direct_absorption_at_1_per_μm_eV": 2.91, "onset_above_band_gap_eV": 0.09, "onset_of_direct_absorption_at_10_per_μm_eV": 3.05, "direct_absorption_at_589_nm_per_μm": 0, "efficiency_of_an_ideal_solar_cell_0.5_μm_thick_by_direct_absorption_percent": 5.8}, "ground_state": {"method": "r²SCAN+U", "program": "dft", "energy_above_hull_meV_per_atom": 0, "magnetic_order": "ferromagnetic", "kind_of_order_is_decided_in_this_method": false}, "notes_on_the_results": {"notes": ["Every transition is moved up by 1.55 eV, which makes the least direct gap 2.81 eV, as in HSE06. That is also its band gap.", "The transition across r²SCAN+U's least direct gap, at Γ, is weak: its Kane energy 2|p|²/m is 0.01 eV, as a mean over polarisations. No transition at that point up to 3.0 eV higher has a mean Kane energy of 1 eV.", "The polarisations' onsets lie close together: their spread, from where one reaches 1 per μm to where all do, is 0.05 eV.", "Up to 10 eV, the mean ε₂, smoothed by 0.1 eV, has 5 peaks, of which the lowest in energy and the most prominent are 2.3 at 3.2 eV, 1.2 at 6.1 eV, 1.2 at 7.0 eV and 1.5 at 8.1 eV.", "Sunlight (AM1.5G) offers 3.0 mA/cm² above the band gap of 2.81 eV, of which a film 500 nm thick on a mirror, with no reflection at its front, absorbs 2.5. With only the radiative loss of a perfect absorber with that gap, a film's efficiency would be 5.8%. That is as uncertain as the absorption near the edge.", "The shift exceeds the gap that it corrects, so the strength of the absorption near the edge is uncertain. Where that absorption is strong, the index is uncertain too, even at long wavelengths. In a magnet one shift for all transitions is crude, and those within an ion's own shell, which colour many such crystals, are missing.", "The remaining notes are on the crystal's structure and ground state.", "The magnetic order is undecided, since the lowest states are too close to rank with confidence.", "The gap depends on the order: in r²SCAN+U and on the same k-points, another state, with opposed spins and no net moment, has a gap that is 0.15 eV wider."]}, "run_times": {"this_property": ["HSE06 single point with band energies (44 atoms, 20 k-points, bands at 7 k-points, spin-polarised): 78 s on 32 vCPUs (AMD EPYC).", "r²SCAN+U single point with independent-particle optics (44 atoms, 72 k-points, 36-point k-mesh for the optics, 319 bands, k·p interpolation between the k-points, spin-polarised): 2.5 min on 16 vCPUs (AMD EPYC).", "r²SCAN+U single point with independent-particle optics (44 atoms, 72 k-points, 1 k-point for the optics, 75 empty bands, spin-polarised): 97 s on 16 vCPUs (AMD EPYC).", "Together these used 1.8 vCPU-hours."]}}